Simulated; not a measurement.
{"formula": "Ni3Pt", "space_group": "Pm-3m", "property": "dilute substitutional solute", "of": {"solute": "Ta"}, "method": {"name": "r²SCAN supercell, relaxed in a fixed cell and corrected for its strain", "program": "dft", "known_error": "In pure non-magnetic metals, plain r²SCAN missed 22 measured heats of solution by 0.13 eV on average and up to 0.5, 32 changes of volume by 0.6 Å³ and up to 3.8, with transition metals' the worst, and 18 bindings with a vacancy by 0.07 eV and up to 0.2, and all three heats at saturation were 0.3 to 0.7 eV too high; no compound was checked; no magnet was checked in this functional."}, "notes": ["One atom of Ta took the place of one of Ni or Pt in a ferromagnetic supercell of 64 atoms that repeats every 10.2 Å, and the atoms were relaxed in the fixed cell. Each of two unlike sites was calculated.", "No site between the atoms was calculated. Each relaxation kept its starting symmetry, so a lower form with less would have been missed. Zero-point motion and the entropy of vibrations are left out.", "The values leave out spin–orbit coupling.", "The remaining notes are on the crystal's structure and ground state.", "r²SCAN can give a metal moments that are too large, or that the real one lacks, and can choose the wrong order."], "structure": {"cell": {"a": 3.623}, "sites": [["Ni", "3c", 0, 0.5, 0.5], ["Pt", "1a", 0, 0, 0]], "relaxed_in": "r²SCAN", "starting_structure": "a calculated one from the Materials Project"}, "values": {"replaces": "Ni", "heat_of_solution_from_its_element_eV": -1.42, "chemical_potential_of_the_replaced_atom_for_that_heat_from_its_element_eV": -0.05, "heat_of_solution_at_saturation_eV": 0.71, "change_of_volume_Å3_per_solute_atom": 6.8, "solute_moment_μB": -0.1}, "ground_state": {"method": "r²SCAN", "program": "dft", "energy_above_hull_meV_per_atom": 0, "magnetic_order": "ferromagnetic"}, "notes_on_the_results": {"notes": ["Its heat of solution on Ni is −1.42 eV, counted from bcc Ta (space group Im-3m), so dissolving it gives off heat. That is for the growth of the host that favours the solute most, with a chemical potential, counted from the element at 0 K, of −0.05 eV for Ni, in equilibrium with solid NiPt from the Materials Project. It would be −0.60 eV on Pt, in the growth that favours each. So those differences aren't site preferences. In a growth in which the host is poorest in Ni, the Ta prefers the site of Ni to that of Pt by 0.96 eV. In a growth in which the host is poorest in Pt, the Ta prefers the site of Ni to that of Pt by 0.77 eV. At saturation the heat on Ni is 0.71 eV, with chemical potentials, counted from the elements at 0 K, of −2.08 eV for Ta and 0.00 eV for Ni, in equilibrium with elemental Ni and solid TaNiPt₂ from OQMD. That heat depends on how stable solid TaNiPt₂ really is, for which only a predicted structure was used. The higher that is, the less dissolves.", "Relaxing moves the nearest atoms: 8 Ni by 0.03 Å outwards on average; 4 Pt by 0.03 Å outwards on average. By the cell's stress and the host's bulk modulus, each atom of Ta would swell the crystal by 6.8 Å³, or 57% of a mean atom's volume. For the fixed cell's strain, 0.03 eV has been taken off its energy there. The Ta has a moment of 0.14 μB, against the host's. It changes the crystal's net moment by −3.29 μB."]}, "run_times": {"this_property": ["Choice of a supercell: 4 s on 16 vCPUs (AMD EPYC).", "r²SCAN single point, 3 runs (4 atoms, 3,456 k-points, spin-polarised): 12 to 16 s each on 4 vCPUs (AMD EPYC), summing to 44 s.", "r²SCAN single point, 6 runs (64 atoms, spin-polarised): from 58 s (3×3×3 k-mesh) to 9.1 min (6×6×6 k-mesh) on 16 vCPUs (AMD EPYC), summing to 17 min.", "r²SCAN relaxation in a fixed cell, 4 runs (64 atoms, 3×3×3 k-mesh, spin-polarised): from 47 s (3 steps) to 99 s (4 steps) on 16 vCPUs (AMD EPYC), summing to 5.0 min.", "Together these used 5.9 vCPU-hours.", "Its runs, timed or not, include those on the perfect crystal, but not any shared ones behind its elements' energies and its competing phases."]}}